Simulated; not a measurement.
{"formula": "Ti2CoAl", "space_group": "I4/mmm", "property": "relaxed structure and formation energy", "method": {"name": "r²SCAN", "program": "dft", "known_error": "On magnetic metals in our tests, it missed measured formation enthalpies by 0.08 eV per atom and volumes by 2% on average. Its competing phases and elements may have used any of our builds. Put on one zero, their energies agreed within 0.13 meV per atom in nine of ten, but about one magnetic run in fifty ended in another state."}, "notes": ["A learned potential took the relaxation's first steps, and DFT finished it. No distortion of lower symmetry was looked for, except any that an order of spins or orbitals brings, so the crystal may be unstable against one.", "The hull is built from a list of measured and predicted phases of these elements, in the same method. Most of those were relaxed by a learned potential and then loosely by DFT, which in a few left the potential's cell as it was.", "In our tests the cohesive energies of 22 transition metals missed by 0.4 eV per atom on average, and a compound carries its elements' errors in proportion.", "The states at the Fermi level are averaged over about 0.1 eV.", "A label such as Ti1 counts that element's sites, in the structure's order.", "The formation energy is relative to ω-Ti (lower in r²SCAN than its usual form), ferromagnetic fcc Co (lower in r²SCAN than its usual form) and fcc Al.", "r²SCAN puts the magnetic metals Cr, Fe and Co too low in energy beside many of their compounds, so one that has been made can seem unstable, most of all where that element is among its competing phases. In our tests, the formation energies of CoSb, Co₂P, Zr₂Co, HfCo₂, FeGe, FeSi and Cr₃Si lay about 0.1 to 0.2 eV per atom above measured ones, but those of Pt's alloys with Cr or Fe (CrPt₃, FePt, FePt₃ and Fe₃Pt) lay about as far below.", "r²SCAN can give a metal moments that are too large, or that the real one lacks, and can choose the wrong order."], "structure": {"cell": {"a": 4.125, "c": 13.708}, "sites": [["Ti", "4c", 0, 0.5, 0], ["Ti", "4e", 0, 0, 0.1447], ["Co", "4d", 0, 0.5, 0.25], ["Al", "4e", 0, 0, 0.355]], "relaxed_in": "r²SCAN", "before_relaxation": {"source": "a calculated one from the Alexandria database", "space_group": "I4/mmm", "cell": {"a": 4.116, "c": 13.673}, "sites": [["Ti", "4c", 0, 0.5, 0], ["Ti", "4e", 0, 0, 0.1424], ["Co", "4d", 0, 0.5, 0.25], ["Al", "4e", 0, 0, 0.3559]]}}, "values": {"formation_energy_eV_per_atom": -0.401, "energy_above_hull_meV_per_atom": 49, "cohesive_energy_eV_per_atom": 4.82, "band_gap_eV": 0.0, "states_at_fermi_level_per_eV_per_atom": 0.64, "unenhanced_sommerfeld_coefficient_mJ_per_K2_per_mol_of_atoms": 1.51, "density_g_per_cm3": 5.17, "volume_Å3_per_atom": 14.58, "magnetic_order": "ferrimagnetic", "kind_of_order_is_decided_in_this_method": true, "net_moment_μB_per_formula_unit": 0.6, "dimensions_of_bonding": 3, "is_polar": false, "nearest_neighbours_Å": {"Co–Al": 2.51, "Ti–Co": 2.52, "Ti–Ti": 2.86}, "neighbours": {"Ti1": "8 Ti (4 at 2.86 and 4 at 2.92 Å) and 4 Al at 2.86 Å [cuboctahedron]", "Ti2": "4 Co at 2.52 Å, 4 Ti at 2.86 Å and 5 Al (1 at 2.88 and 4 at 2.92 Å)", "Co": "4 Al at 2.51 Å, 4 Ti at 2.52 Å and 4 Co at 2.92 Å", "Al": "4 Co at 2.51 Å and 9 Ti (4 at 2.86, 1 at 2.88 and 4 at 2.92 Å)"}, "shortest_distances_of_other_pairs_Å": {"Al–Al": 3.98}, "lowest_mixture_of_other_formulas": [{"formula": "Ti3Al", "space_group": "P6_3/mmc", "share_of_atoms": 0.5, "formation_energy_eV_per_atom": -0.296, "structure_is_from": "the Materials Project"}, {"formula": "Co2TiAl", "space_group": "Fm-3m", "share_of_atoms": 0.5, "formation_energy_eV_per_atom": -0.604, "structure_is_from": "the Materials Project"}], "energy_above_that_mixture_meV_per_atom": 49}, "notes_on_the_results": {"notes": ["Another structure of this formula, one from the Materials Project in space group F-43m, lies 133 meV per atom above the crystal."]}, "run_times": {"relaxation_and_ground_state": ["The learned potential PET-OMat, first guess at the structure, which DFT may not use (8 atoms): 9 s on 4 vCPUs (AMD EPYC).", "r²SCAN single point, 8 runs: from 7 s (8 atoms, 72 k-points, spin-polarised) to 37 s (8 atoms, 400 k-points, spin-polarised, light settings) on 4 vCPUs, summing to 2.7 min.", "r²SCAN single point, 6 runs (spin-polarised): from 12 s (16 atoms, 200 k-points, light settings) to 33 s (16 atoms, 288 k-points, light settings) on 16 vCPUs (AMD EPYC), summing to 2.4 min.", "r²SCAN relaxation, 4 runs (spin-polarised): from 12 s (8 atoms, 400 k-points, 6 steps) to 32 s (16 atoms, 400 k-points, 5 steps) on 16 vCPUs (AMD EPYC), summing to 92 s.", "r²SCAN single point, 2 runs (spin-polarised, light settings): 34 s (16 atoms, 196 k-points) and 39 s (8 atoms, 400 k-points) on 4 vCPUs.", "r²SCAN single point, 5 runs (spin-polarised): from 8 s (8 atoms, 72 k-points) to 1.8 min (16 atoms, 392 k-points) on 4 vCPUs (Intel Xeon), summing to 5.4 min.", "r²SCAN relaxation, 3 runs (spin-polarised): from 54 s (16 atoms, 243 k-points, 2 steps) to 3.0 min (16 atoms, 243 k-points, 6 steps) on 4 vCPUs (Intel Xeon), summing to 6.0 min.", "r²SCAN single point with band energies (16 atoms, 392 k-points, bands at 111 k-points, spin-polarised): 5.2 min on 4 vCPUs (Intel Xeon).", "Together these used 2.4 vCPU-hours."]}}